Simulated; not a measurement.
{"formula": "Cr2B", "space_group": "Fddd", "property": "surface energy and work function", "of": {"face": "(0 1 0)", "termination": "Cr, with Cr2B2 at 0.62 Å beneath it as cut"}, "method": {"name": "r²SCAN on a slab", "program": "dft", "known_error": "In our r²SCAN tests on four faces of Fe and Ni, work functions were 0.25 to 1.0 eV too low, and Fe's mean surface energy matched measurement; other magnets' are untested."}, "notes": ["The slab was started in the crystal's magnetic order, and no other was tried at the face.", "The surface stress is rough: in our test on one face of a metal, it went from 0.8 to 1.9 N/m with the mesh and the thickness.", "The moments are sizes, for each element's outermost atoms, however deep those lie. Each is within a sphere whose radius is about 0.4 of its atom's shortest bond, so a change in that bond at the face changes the value by that alone.", "The cut breaks 51.9 Cr–Cr (2.43 to 2.76 Å), 26.0 Cr–B (2.18 to 2.21 Å) and 6.5 B–B (2.12 Å) bonds per nm², for the two new faces together.", "The slab is bare and stoichiometric. A learned potential (PET-OMat) chose its cut and starting positions, from which r²SCAN relaxed it. A reconstruction may have been missed, and no other thickness was tried.", "The remaining notes are on the crystal's structure and ground state.", "r²SCAN puts the magnetic metals Cr, Fe and Co too low in energy beside many of their compounds, so one that has been made can seem unstable, most of all where that element is among its competing phases.", "r²SCAN can give a metal moments that are too large, or that the real one lacks, and can choose the wrong order."], "caution": "The crystal's structure or ground state is in some doubt; see the notes after the results.", "structure": {"origin_choice": 2, "cell": {"a": 4.228, "b": 7.338, "c": 14.582}, "sites": [["Cr", "16f", 0.125, 0.2908, 0.125], ["Cr", "16g", 0.125, 0.125, 0.5412], ["B", "16g", 0.125, 0.125, 0.2505]], "relaxed_in": "r²SCAN", "starting_structure": "a calculated one from the Materials Project", "slab": {"atoms": 36, "thickness_A": 11.0, "surface_cell": {"a": 4.23, "b": 7.59, "gamma": 73.8}}}, "values": {"surface_energy_J_per_m2": 3.12, "work_function_eV": 3.95, "tensile_surface_stress_averaged_over_directions_N_per_m": -2.0, "outer_atoms_move_out_from_slab_middle_A": {"Cr": 0.0}, "moment_within_spheres_of_topmost_atoms_μB": {"Cr": 2.75}, "their_moment_within_spheres_in_the_crystal_μB": {"Cr": 1.15}}, "measured": ["Measured on Cr2B (Fddd): work function 2.46 eV (extrapolated to 0 K from linear high-temperature dependence)."], "ground_state": {"method": "r²SCAN", "program": "dft", "energy_above_hull_meV_per_atom": 58, "magnetic_order": "antiferromagnetic"}, "notes_on_the_results": {"notes": ["The remaining notes are on the crystal's structure and ground state.", "In its magnetic order, a distortion shifts atoms by up to 0.02 Å, which is averaged out in the structure that is given."]}, "run_times": {"this_property": ["The learned potential PET-OMat, first guess at the structure, which DFT may not use (12 atoms): 9 s on 4 vCPUs (Intel Xeon).", "The learned potential PET-OMat, screening and relaxations of candidate slabs, 5 runs: from 42 s (at most 135 atoms, 1 face) to 5.1 min (at most 96 atoms, 13 faces) on 16 vCPUs, summing to 9.0 min.", "r²SCAN relaxation in a fixed cell, 3 runs (spin-polarised, cell with vacuum): from 19 min (36 atoms, 45 k-points, 5 steps) to 32 min (36 atoms, 45 k-points, 14 steps) on 16 vCPUs, summing to 70 min.", "r²SCAN single point, 6 runs (spin-polarised): from 5.7 min (12 atoms, 1,521 k-points) to 18 min (12 atoms, 1,872 k-points) on 16 vCPUs, summing to 61 min.", "Together these used 37 vCPU-hours.", "These runs were for 3 cuts of its faces together."]}}